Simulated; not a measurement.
{"formula": "Ti5CSb3", "space_group": "P6_3/mcm", "property": "orbital make-up of the electronic states", "method": {"name": "r²SCAN, with Löwdin's projections of the states", "program": "our DFT code", "known_error": "In our tests on 61 crystals, our DFT code and VASP agreed within 0.05 eV on a centre and 1 point on a share nine times in ten, but another choice of orbitals often changes a share by 10 to 60% of itself, and typically moves a centre by 0.1 eV, or by 0.3 for an early metal's d and 0.7 for a metal's p."}, "notes": ["Our DFT code projects the states on free atoms' orbitals, made orthogonal by Löwdin's method, and our own script averages over energy, so counts and shares are approximate.", "A shell's centre is the mean energy of the middle 80% of its filled states, over all its element's atoms, and its marks are the means around their 10% and 90% points. Its count includes its share of the bonds, so a formally empty shell has one too.", "Energies are from the Fermi level, and states are counted down to −17 eV. A shell may have gaps between its marks, so its centre is a mean and needn't be a level. Weight in a distant band can pull a mark far out, and the centre too.", "Densities of states are of both spins, and are converged to about 5%, except beside narrow peaks and in dips. Those at the Fermi level are averaged over about 0.1 eV, so beside a steep edge they take in its tail.", "The rest of the states lies in shells that aren't named, such as most elements' outer s, or in no orbital, as between the atoms. Most metals' empty p shells aren't projected on, so their neighbours' counts and shares take in part of that weight.", "These states are calculated without spin–orbit coupling, which would split Sb 5p."], "values": {"filled_shells": {"Ti 3d": {"electrons_per_atom": 3.1, "centre_eV": -2.2, "lower_mark_eV": -6.0, "upper_mark_eV": -0.4}, "C 2p": {"electrons_per_atom": 3.3, "centre_eV": -3.83, "lower_mark_eV": -5.6, "upper_mark_eV": -2.0}, "Sb 5s": {"electrons_per_atom": 1.5, "centre_eV": -10.74, "lower_mark_eV": -12.1, "upper_mark_eV": -7.5}, "Sb 5p": {"electrons_per_atom": 3.7, "centre_eV": -4.22, "lower_mark_eV": -6.5, "upper_mark_eV": -2.2}}, "states_at_the_fermi_level_per_eV_per_atom": 0.84, "mean_states_per_eV_per_atom_in_ranges_from_the_fermi_level": {"−1.5 to 0 eV": 0.56, "−0.3 to 0 eV": 0.52, "0 to 0.3 eV": 0.83, "0 to 1.5 eV": 0.93}, "shares_at_the_fermi_level_percent": {"Ti 3d": 87, "Sb 5p": 4, "C 2p": 2, "Sb 5s": 1, "the rest": 6}, "states_at_the_fermi_level_per_eV_per_atom_of_its_element": {"Ti 3d": 1.32, "C 2p": 0.17, "Sb 5s": 0.017, "Sb 5p": 0.1}}, "structure": {"cell": {"a": 7.97, "c": 5.507}, "sites": [["Ti", "4d", "1/3", "2/3", 0], ["Ti", "6g", 0.2116, 0, 0.25], ["C", "2b", 0, 0, 0], ["Sb", "6g", 0.5968, 0, 0.25]], "relaxed_in": "r²SCAN", "starting_structure": "a calculated one from the Alexandria database"}, "ground_state": {"method": "r²SCAN", "program": "our DFT code", "energy_above_hull_meV_per_atom": 22, "magnetic_order": "none"}, "notes_on_the_results": {"notes": ["Within 1.5 eV of the Fermi level the density of states, per eV and atom and averaged over about 0.1 eV, is highest (1.18) at +1.15 eV. Within 1.5 eV of the Fermi level it is lowest (0.42) at −0.25 eV."]}, "run_times": {"this_property": ["Our DFT code, r²SCAN single point with density of states (18 atoms, 175 k-points, 1,200-point k-mesh for the density of states): 32 s on 16 vCPUs (AMD EPYC)."]}}